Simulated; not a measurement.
{"formula": "Ba2Pt4ZnGe3", "space_group": "P-4m2", "property": "plasma frequency and Fermi velocity", "method": {"name": "r²SCAN", "program": "The DFT code and BoltzTraP2 26.3.1", "known_error": "In our tests on 28 metals, its plasma frequencies missed the measured ones by 13% in the median and were mostly too high, most of all in the magnets Fe and FeSn, at 1.7 and 2.6 times the measured."}, "notes": ["BoltzTraP2 interpolated the bands from 1617 irreducible k-points. The sums over the Fermi surface are at 300 K, without spin–orbit coupling. The plasma frequency is Drude's, unscreened. All electrons are taken to have one mean free path λ, which isn't calculated. Correlations that make electrons heavier are left out."], "structure": {"cell": {"a": 4.51, "c": 10.225}, "sites": [["Ba", "2g", 0, 0.5, 0.2534], ["Pt", "1a", 0, 0, 0], ["Pt", "1b", 0.5, 0.5, 0], ["Pt", "2g", 0, 0.5, 0.6238], ["Zn", "1c", 0.5, 0.5, 0.5], ["Ge", "1d", 0, 0, 0.5], ["Ge", "2g", 0, 0.5, 0.8794]], "relaxed_in": "r²SCAN", "starting_structure": "a calculated one from the Alexandria database"}, "values": {"plasma_frequency_eV": 4.18, "rms_fermi_velocity_1e5_m_per_s": 4.92, "resistivity_times_mean_free_path_1e-16_ohm_m2": 15.4, "lowest_plasma_frequency_eV": 3.21, "highest_plasma_frequency_eV": 4.59, "resistivity_times_mean_free_path_along_best_axis_1e-16_ohm_m2": 12.8, "resistivity_times_mean_free_path_along_worst_axis_1e-16_ohm_m2": 26.0}, "ground_state": {"method": "r²SCAN", "program": "dft", "energy_above_hull_meV_per_atom": 66, "magnetic_order": "none"}, "notes_on_the_results": {"notes": ["The plasma frequency is 4.59 eV in the ab plane and 3.21 along c, with a root mean square of 4.18. On their own k-mesh, these sums have 0.57 states per eV and atom at the Fermi level.", "The resistivity times λ is 12.8 × 10⁻¹⁶ Ω m² in the ab plane and 26.0 along c, with a harmonic mean of 15.4."]}, "run_times": {"this_property": ["r²SCAN single point with band energies (10 atoms, 216 k-points, bands at 50 k-points): 35 s on 4 vCPUs (AMD EPYC).", "r²SCAN single point with band energies, 9 runs (10 atoms, 216 k-points): from 16 s (bands at 105 k-points) to 43 s (bands at 808 k-points) on 16 vCPUs (AMD EPYC), summing to 4.8 min.", "BoltzTraP2, band interpolation and Boltzmann transport, 5 runs (10 atoms, 7 bands): from 5 s (50 irreducible k-points) to 19 s (1,617 irreducible k-points) on 4 vCPUs (AMD EPYC), summing to 42 s.", "Together these used 82 vCPU-minutes."]}}